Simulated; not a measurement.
{"formula": "NaSb3F10", "space_group": "P6_3", "property": "electric field gradients and quadrupole couplings", "method": {"name": "r²SCAN", "program": "dft", "known_error": "In our tests on 74 crystals, 83 quadrupole couplings of various elements lay typically 10% from the measured ones, and within 25% four times in five, though small ones can be far off."}, "notes": ["The gradients are for atoms at rest. Vzz is the tensor's principal value of largest size. A coupling is the size of eQVzz/h, for the isotope's tabulated quadrupole moment Q (Stone, IAEA, INDC(NDS)-0833, 2021). A site's number counts its element's sites in the structure's order.", "Spin–orbit coupling is left out, which can move the gradients at and beside Sb. In our tests it moved some heavy elements' by next to nothing, and Bi's in Bi₂Se₃ by over half.", "The remaining notes are on the crystal's structure and ground state.", "The gap of a halide in r²SCAN is typically 25 to 35% too narrow, by our tests."], "structure": {"cell": {"a": 8.226, "c": 7.634}, "sites": [["Na", "2b", "1/3", "2/3", 0], ["Sb", "6c", 0.1193, 0.3398, 0.4137], ["F", "2b", "1/3", "2/3", 0.4231], ["F", "6c", 0.0367, 0.5426, 0.8816], ["F", "6c", 0.1107, 0.8861, 0.8241], ["F", "6c", 0.1922, 0.3951, 0.1691]], "relaxed_in": "r²SCAN", "starting_structure": "a measured one from the Crystallography Open Database"}, "values": {"sites": {"Na": {"Vzz_1e21_V_per_m2": 0.69, "asymmetry": 0.0, "isotope": "23Na", "quadrupole_coupling_size_MHz": 1.73, "highest_NQR_line_MHz": 0.863}, "Sb": {"Vzz_1e21_V_per_m2": -36.1, "asymmetry": 0.02, "Vzz_axis": "at 44° to its shortest bond (to F)", "isotope": "121Sb", "quadrupole_coupling_size_MHz": 474, "highest_NQR_line_MHz": 142}, "F1": {"Vzz_1e21_V_per_m2": -6.17, "asymmetry": 0.0}, "F2": {"Vzz_1e21_V_per_m2": 11.1, "asymmetry": 0.06}, "F3": {"Vzz_1e21_V_per_m2": 11.4, "asymmetry": 0.26}, "F4": {"Vzz_1e21_V_per_m2": 12.6, "asymmetry": 0.09}}}, "ground_state": {"method": "r²SCAN", "program": "dft", "energy_above_hull_meV_per_atom": 0, "magnetic_order": "none"}, "notes_on_the_results": {"notes": ["Among the atoms of Sb, Vzz lies along 6 different directions.", "By Löwdin's projections, Sb's p orbital along the axis of Vzz holds 0.66 electrons, and the two across it 0.41 each on average. These counts move charge from anions to cations, so they compare only between sites with like neighbours, and to about 0.03 electron. In our tests such counts followed large changes of a gradient, but not always those of about 10%."]}, "run_times": {"this_property": ["r²SCAN single point with electric field gradients (28 atoms, 5×5×5 k-mesh): 10 s on 16 vCPUs (AMD EPYC).", "r²SCAN single point (28 atoms, 5×5×5 k-mesh): 16 s on 16 vCPUs (AMD EPYC).", "Together these used 6.9 vCPU-minutes."]}}